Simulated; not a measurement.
{"formula": "Ti3O5", "space_group": "P1", "property": "orbital make-up of the electronic states", "method": {"name": "r²SCAN+U (U = 1.4 eV on Ti), with Löwdin's projections of the states", "program": "our DFT code", "known_error": "In our tests on eleven compounds of Cr to Ni, VASP's U, which acts on other orbitals than our DFT code's, gave the d states 1 to 9 points more of the valence edge, in one made the lowest empty state another band's, and moved the d states' centre up by up to 0.4 eV and the anion's p down by up to 0.6 in the five where those were compared, while another choice of orbitals often changes a share by 10 to 60% of itself."}, "notes": ["Our DFT code projects the states on free atoms' orbitals, made orthogonal by Löwdin's method, and our own script averages over energy, so counts and shares are approximate.", "A shell's centre is the mean energy of the middle 80% of its filled states, over all its element's atoms, and its marks are the means around their 10% and 90% points. Its count includes its share of the bonds, so a formally empty shell has one too.", "What a shell has below the lowest energy that is counted, as in the 2s bands of N, O and F, is left out, so its count can be short.", "Energies are from the valence-band top, and states are counted down to −12 eV. A shell may have gaps between its marks, so its centre is a mean and needn't be a level. Weight in a distant band can pull a mark far out, and the centre too.", "The U lowers the filled states of the shell that it acts on and raises the empty ones, so these figures depend on its size.", "The shares of the highest filled and the lowest empty state are means over any states that are degenerate with them. Those within 0.3 eV can differ, since a flatter band nearby can outweigh that state.", "The rest of the states lies in shells that aren't named, such as most elements' outer s, or in no orbital, as between the atoms. Most metals' empty p shells aren't projected on, so their neighbours' counts and shares take in part of that weight.", "The remaining notes are on the crystal's structure and ground state.", "r²SCAN+U can choose the wrong magnetic order, or give one to a crystal that really has none.", "A U can give moments to a compound with one d electron that really has none, as it does the metal SrVO₃, and VO₂, whose ions really pair.", "With a U, an order of the d orbitals can distort a crystal far more than it really does."], "caution": "The crystal's structure or ground state is in some doubt; see the notes after the results.", "structure": {"cell": {"a": 3.82, "b": 5.309, "c": 9.997, "alpha": 90.74, "beta": 90.08, "gamma": 110.86}, "sites": [["Ti", "1a", 0, 0, 0], ["Ti", "1a", 0.0022, 0.006, 0.3739], ["Ti", "1a", 0.2737, 0.5471, 0.8732], ["Ti", "1a", 0.2776, 0.5465, 0.4974], ["Ti", "1a", 0.3276, 0.659, 0.1865], ["Ti", "1a", 0.9414, 0.8871, 0.6855], ["O", "1a", 0.0745, 0.1655, 0.5519], ["O", "1a", 0.0943, 0.1901, 0.8189], ["O", "1a", 0.1799, 0.3534, 0.3154], ["O", "1a", 0.1875, 0.3722, 0.0502], ["O", "1a", 0.3646, 0.733, 0.6936], ["O", "1a", 0.4377, 0.8744, 0.0079], ["O", "1a", 0.4532, 0.9068, 0.3669], ["O", "1a", 0.825, 0.6502, 0.5013], ["O", "1a", 0.8248, 0.6502, 0.865], ["O", "1a", 0.9045, 0.8129, 0.1926]], "relaxed_in": "r²SCAN+U (U = 1.4 eV on Ti)", "starting_structure": "a calculated one from the Materials Project"}, "values": {"filled_shells": {"Ti 3d": {"electrons_per_atom": 2.0, "centre_eV": -4.51, "lower_mark_eV": -7.1, "upper_mark_eV": -0.3}, "O 2p": {"electrons_per_atom": 5.0, "centre_eV": -5.41, "lower_mark_eV": -7.1, "upper_mark_eV": -3.9}}, "shares_within_0.3_eV_of_the_valence_band_top_percent": {"Ti 3d": 86, "O 2p": 12, "the rest": 1}, "shares_within_0.3_eV_of_the_conduction_band_bottom_percent": {"Ti 3d": 89, "O 2p": 9, "the rest": 2}, "shares_of_the_highest_filled_state_percent": {"Ti 3d": 89, "O 2p": 10, "the rest": 1}, "shares_of_the_lowest_empty_state_percent": {"Ti 3d": 91, "O 2p": 8, "the rest": 1}}, "ground_state": {"method": "r²SCAN+U", "program": "our DFT code", "energy_above_hull_meV_per_atom": 0, "magnetic_order": "antiferromagnetic"}, "notes_on_the_results": {"notes": ["The remaining notes are on the crystal's structure and ground state.", "The crystal's structure is within 0.1 Å of space group Cm.", "The crystal's relaxation began in space group C2/m with 16 atoms in the primitive cell, and didn't keep that symmetry.", "The electrons with a U may settle in several states, and this is the lowest that a search found in this cell."]}, "run_times": {"this_property": ["Our DFT code, r²SCAN+U single point with density of states (32 atoms, 72 k-points, 528-point k-mesh for the density of states, spin-polarised): 9.5 min on 16 vCPUs (AMD EPYC)."]}}